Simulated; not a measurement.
{"formula": "Ca4Se3S", "space_group": "P2/c", "property": "phonon spectrum", "method": {"name": "harmonic phonons by finite displacements in r²SCAN+rVV10", "program": "The DFT code for the forces and phonopy 4.13 for the interpolation, with our own scripts for the force constants and sums", "known_error": "In our tests of r²SCAN on insulators without moments, the highest optical frequency at Γ, without any longitudinal shift, was typically 1.3% from the measured one (91 crystals) and the entropy at 298 K 1.2% (62), with nine in ten within about 6 and 4%, but one soft polar mode was 30% too low."}, "notes": ["The force constants are from frozen waves at 8 distinct wavevectors, on a superlattice that is at least 14 Å across.", "The LO–TO splitting is from Born charges and ε∞ found by perturbation theory with r²SCAN.", "The optical frequencies at Γ are without the shift of the longitudinal modes.", "The sums over the modes are given whether or not the crystal survives to each temperature, and leave out anharmonicity and thermal expansion.", "An instability between the calculated wavevectors could be missed, as could a weak one to a uniform strain.", "The Debye temperature is that of a Debye spectrum with the same mean frequency, and can lie far from the usual one, which rests on the sound waves.", "The dispersion's lines are in the reciprocal axes of the conventional cell, and run from Γ up to the wave that doubles the primitive cell. A point with * is interpolated, which is least sure for the lowest branches, and can make a real mode imaginary. At ζ = 0 the longitudinal modes have their shift for that direction.", "Wavevectors q are in the reciprocal axes of the conventional cell.", "The remaining notes are on the crystal's structure and ground state.", "The gap in r²SCAN+rVV10 is typically 20 to 30% too narrow, by our tests."], "values": {"has_imaginary_modes": false, "highest_frequency_cm-1": 297, "optical_frequencies_at_gamma_cm-1": [91, 91, 101, 102, 117, 118, 118, 118, 128, 132, 135, 139, 140, 142, 142, 150, 152, 155, 158, 158, 168, 168, 170, 172, 172, 175, 183, 191, 191, 205, 206, 208, 209, 209, 212, 213, 214, 214, 218, 226, 231, 242, 244, 266, 266], "highest_longitudinal_frequency_at_gamma_cm-1": 297, "frequencies_at_zone_boundary_cm-1": {"q = (0, 1/2, 0)": [55, 59, 73, 78, 98, 102, 107, 114, 119, 120, 122, 122, 123, 128, 129, 132, 138, 142, 151, 154, 154, 160, 164, 166, 166, 170, 174, 178, 189, 192, 193, 195, 197, 199, 205, 211, 212, 214, 216, 222, 226, 230, 231, 232, 236, 237, 270, 294], "q = (1/2, 0, 1/2)": [69, 69, 70, 70, 90, 90, 93, 93, 104, 104, 128, 128, 133, 133, 138, 138, 144, 144, 150, 150, 154, 154, 161, 161, 170, 170, 171, 171, 179, 179, 202, 202, 205, 205, 208, 208, 210, 210, 214, 214, 221, 221, 243, 243, 248, 248, 266, 266], "q = (1/2, 1/2, 0)": [78, 80, 84, 85, 93, 97, 99, 109, 112, 114, 117, 118, 123, 130, 132, 143, 145, 146, 148, 160, 160, 162, 164, 168, 168, 170, 173, 175, 186, 188, 198, 205, 206, 208, 209, 209, 212, 214, 216, 216, 217, 218, 219, 230, 243, 244, 260, 268], "q = (1/2, 0, 0)": [79, 79, 88, 88, 102, 104, 106, 109, 110, 113, 116, 123, 126, 128, 129, 129, 131, 136, 140, 148, 152, 160, 166, 168, 170, 174, 175, 175, 194, 194, 194, 195, 195, 199, 200, 209, 211, 212, 214, 216, 227, 229, 231, 231, 236, 240, 273, 297], "q = (0, 1/2, 1/2)": [79, 79, 84, 84, 96, 96, 102, 102, 112, 112, 118, 118, 126, 126, 142, 142, 145, 145, 152, 152, 163, 163, 166, 166, 167, 167, 174, 174, 188, 188, 202, 202, 206, 206, 211, 211, 212, 212, 215, 215, 218, 218, 222, 222, 244, 244, 266, 266], "q = (0, 0, 1/2)": [82, 82, 83, 83, 103, 103, 108, 108, 114, 114, 120, 120, 126, 126, 129, 129, 136, 136, 144, 144, 156, 156, 166, 166, 172, 172, 175, 175, 194, 194, 195, 195, 198, 198, 202, 202, 213, 213, 215, 215, 226, 226, 234, 234, 237, 237, 286, 286], "q = (1/2, 1/2, 1/2)": [92, 92, 92, 92, 101, 101, 102, 102, 107, 107, 110, 110, 115, 115, 127, 127, 145, 145, 149, 149, 161, 161, 167, 167, 169, 169, 174, 174, 192, 192, 196, 196, 200, 200, 207, 207, 209, 209, 214, 214, 215, 215, 228, 228, 258, 258, 271, 271]}, "dispersion_cm-1": {"(ζ, 0, 0)": {"ζ = 0": [0, 0, 0, 91, 91, 101, 102, 117, 118, 118, 118, 128, 132, 135, 139, 140, 142, 142, 151, 152, 155, 158, 158, 168, 168, 170, 172, 173, 183, 184, 191, 191, 206, 206, 209, 209, 212, 213, 214, 214, 218, 218, 231, 242, 244, 266, 266, 297], "ζ = 1/4*": [43, 44, 63, 95, 103, 103, 104, 110, 112, 117, 118, 123, 125, 128, 131, 135, 141, 142, 147, 149, 153, 165, 167, 167, 170, 171, 173, 179, 181, 181, 196, 197, 203, 204, 205, 207, 211, 213, 215, 215, 218, 218, 229, 240, 243, 256, 270, 297], "ζ = 1/2": [79, 79, 88, 88, 102, 104, 106, 109, 110, 113, 116, 123, 126, 128, 129, 129, 131, 136, 140, 148, 152, 160, 166, 168, 170, 174, 175, 175, 194, 194, 194, 195, 195, 199, 200, 209, 211, 212, 214, 216, 227, 229, 231, 231, 236, 240, 273, 297]}, "(0, ζ, 0)": {"ζ = 0": [0, 0, 0, 91, 91, 101, 102, 117, 118, 118, 118, 128, 132, 135, 139, 140, 142, 142, 150, 152, 155, 158, 158, 168, 170, 172, 173, 175, 175, 183, 191, 191, 205, 208, 209, 209, 212, 213, 214, 214, 218, 226, 231, 238, 242, 266, 266, 297], "ζ = 1/4*": [30, 39, 54, 82, 96, 105, 107, 115, 117, 120, 120, 122, 127, 132, 133, 138, 140, 143, 152, 153, 156, 158, 161, 164, 170, 172, 174, 177, 182, 184, 191, 195, 205, 205, 206, 212, 214, 214, 216, 217, 218, 221, 226, 231, 253, 256, 263, 296], "ζ = 1/2": [55, 59, 73, 78, 98, 102, 107, 114, 119, 120, 122, 122, 123, 128, 129, 132, 138, 142, 151, 154, 154, 160, 164, 166, 166, 170, 174, 178, 189, 192, 193, 195, 197, 199, 205, 211, 212, 214, 216, 222, 226, 230, 231, 232, 236, 237, 270, 294]}, "(0, 0, ζ)": {"ζ = 0": [0, 0, 0, 91, 91, 101, 102, 117, 118, 118, 118, 128, 132, 135, 139, 140, 142, 142, 150, 152, 158, 158, 159, 168, 168, 171, 172, 173, 177, 183, 191, 191, 205, 206, 209, 209, 212, 212, 213, 214, 218, 226, 231, 242, 244, 266, 266, 295], "ζ = 1/4*": [43, 44, 63, 95, 101, 103, 104, 110, 112, 116, 119, 123, 130, 131, 132, 134, 137, 141, 147, 151, 154, 159, 162, 169, 172, 173, 175, 175, 181, 181, 195, 197, 202, 203, 205, 209, 211, 213, 215, 216, 217, 223, 224, 241, 242, 256, 275, 293], "ζ = 1/2": [82, 82, 83, 83, 103, 103, 108, 108, 114, 114, 120, 120, 126, 126, 129, 129, 136, 136, 144, 144, 156, 156, 166, 166, 172, 172, 175, 175, 194, 194, 195, 195, 198, 198, 202, 202, 213, 213, 215, 215, 226, 226, 234, 234, 237, 237, 286, 286]}}, "density_of_states": {"bin_width_cm-1": 20, "percent_of_modes": [0, 0, 1, 3, 7, 11, 12, 9, 15, 8, 18, 7, 4, 3, 1]}, "mean_frequency_cm-1": 167, "mean_frequency_by_element_cm-1": {"Ca": 182, "Se": 134, "S": 205}, "debye_temperature_of_the_mean_frequency_K": 320, "widest_gap_cm-1": 0, "zero_point_energy_meV_per_atom": 31.0, "vibrational_free_energy_meV_per_atom": {"50 K": 31, "100 K": 27, "200 K": 10, "298 K": -19, "600 K": -151, "1000 K": -384}, "vibrational_entropy_J_per_K_mol_atoms": {"50 K": 2.5, "100 K": 10.1, "200 K": 23.5, "298 K": 32.6, "600 K": 49.5, "1000 K": 62.2}, "isochoric_heat_capacity_J_per_K_mol_atoms": {"50 K": 6.3, "100 K": 15.8, "200 K": 22.0, "298 K": 23.5, "600 K": 24.6, "1000 K": 24.8}, "isochoric_specific_heat_at_298_K_J_per_g_K": 0.438, "mean_on_site_force_constant_N_per_m": {"Ca": 84, "Se": 92, "S": 83}, "rms_displacement_along_one_axis_at_298_K_Å": {"Ca": 0.093, "Se": 0.088, "S": 0.09}, "rms_displacement_along_one_axis_at_0_K_Å": {"Ca": 0.051, "Se": 0.042, "S": 0.053}, "rms_displacement_by_axis_at_298_K_Å": {"Ca": {"a": 0.093, "b": 0.093, "c": 0.093}, "Se": {"a": 0.088, "b": 0.087, "c": 0.088}, "S": {"a": 0.09, "b": 0.09, "c": 0.09}}}, "structure": {"cell": {"a": 7.165, "b": 8.275, "c": 7.164, "beta": 109.47}, "sites": [["Ca", "4g", 0.2518, 0.129, 0.0043], ["Ca", "4g", 0.2572, 0.3789, 0.4986], ["Se", "2e", 0, 0.1258, 0.25], ["Se", "2e", 0, 0.6243, 0.25], ["Se", "2f", 0.5, 0.8742, 0.25], ["S", "2f", 0.5, 0.3762, 0.25]], "relaxed_in": "r²SCAN+rVV10", "starting_structure": "a calculated one from the Alexandria database"}, "ground_state": {"method": "r²SCAN+rVV10", "program": "dft", "energy_above_hull_meV_per_atom": 6, "magnetic_order": "none"}, "notes_on_the_results": {"notes": ["The zone's boundary is listed only where a wave doubles the cell. The softest mode there has 66% of its kinetic energy on Se and 33% on Ca.", "The spectrum has no gap wider than 6 cm⁻¹."]}, "run_times": {"this_property": ["r²SCAN+rVV10 single point, 115 runs: from 8 s (16 atoms, 64 k-points) to 74 s (32 atoms, 32 k-points) on 16 vCPUs, summing to 60 min.", "r²SCAN DFPT permittivity and Born charges with their ground state (16 atoms, 40 k-points, further k-points of its own for the field's response): 85 s on 16 vCPUs (Intel Xeon).", "phonopy, phonon spectrum and thermal properties from given force constants (16 atoms): 3 s on 4 vCPUs (AMD EPYC).", "phonopy, phonon density of states from given force constants (16 atoms): 2 s on 4 vCPUs (AMD EPYC).", "phonopy, phonon dispersion from given force constants (16 atoms): 1 s on 4 vCPUs (AMD EPYC).", "Together these used 16 vCPU-hours."]}}